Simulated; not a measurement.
{"formula": "CaHf2P3", "space_group": "P-3m1", "property": "optical response and colour of a metal", "method": {"name": "r²SCAN", "program": "dft", "known_error": "In our tests on 21 metals, its reflectance near 633 nm missed the measured one by 4 percentage points in the median, but by 19 to 28 in copper, TiN and AuAl₂, and in an earlier test by 38 in VN."}, "notes": ["The spectrum is that of independent particles, without local fields or spin–orbit coupling. The free electrons' damping isn't calculated, but taken as 0.1 eV. The transitions between bands are smeared by 0.1 eV, and their lifetimes, which would smooth peaks and dips, are left out.", "A reflectance is a flat surface's at normal incidence, and the colour is that of its mirror reflection in daylight. They and ε are means over polarisations. The film is free-standing and has that mean ε, and the sunlight is AM1.5G. The sphere is far smaller than the wavelength, and a value for a range is a mean over photon energy. The dip is the lowest clear local minimum from 390 to 750 nm, and its place is only rough.", "The lowest plasmon is taken as the first energy at which ε₁ rises through zero with an ε₂ under 2, or under 5 if that zero is sharp. The strongest peak of energy loss can lie far higher. Over 8 eV ε₁ often grazes zero, so the plasmon can be many eV wide, and another zero could have counted. Its energy hasn't been tested against measurement."], "values": {"unscreened_plasma_energy_of_free_electrons_eV": 3.88, "least_unscreened_plasma_energy_over_polarisations_eV": 2.23, "polarisation_of_plasmon_and_onset": "across c", "lowest_plasmon_eV": 18.15, "interband_onset_eV": null, "reflectance_percent": {"450 nm": 39, "550 nm": 32, "633 nm": 25, "650 nm": 25}, "permittivity_at_633_nm": {"ε1": 5.3, "ε2": 5.2}, "dip_in_reflectance": {"wavelength_nm": 650, "reflectance_percent": 25}, "interband_ε2": {"0.5 eV": 5.0, "0.75 eV": 8.4, "1 eV": 11, "1.25 eV": 24, "1.5 eV": 11, "2 eV": 5.0, "3 eV": 13, "5 eV": 10}, "colour_CIELAB": {"L*": 62, "a*": -3, "b*": -10, "C*": 10}, "sunlight_absorbed_by_an_opaque_piece_percent": 57, "daylight_through_a_10_nm_film_percent": 49, "width_of_hyperbolic_range_eV": 0.23, "absorption_of_a_small_sphere_in_water_um2_per_um3": {"400 to 700 nm": 11, "700 to 1350 nm": 11}, "mean_interband_ε2_from_800_to_2500_nm": 13}, "structure": {"cell": {"a": 3.773, "c": 9.616}, "sites": [["Ca", "1a", 0, 0, 0], ["Hf", "2d", "1/3", "2/3", 0.344], ["P", "1b", 0, 0, 0.5], ["P", "2d", "1/3", "2/3", 0.8085]], "relaxed_in": "r²SCAN", "starting_structure": "a calculated one from the Open Quantum Materials Database"}, "ground_state": {"method": "r²SCAN", "program": "dft", "energy_above_hull_meV_per_atom": 0, "magnetic_order": "none"}, "notes_on_the_results": {"notes": ["The free electrons' plasma energy is 3.88 eV (4.5 across c and 2.2 along c). The plasmon is given for light polarised across c, where the crystal conducts best. That polarisation's ε₁ first rises through zero at 1.69 eV, but with an ε₂ of 5.8 that is too damped to count as a plasmon. The lowest zero that is sharp, or has little loss, is the plasmon at 18.15 eV.", "Up to 8 eV, the mean ε₂ of the transitions between bands has local peaks of 24 at 1.2 eV and 13 at 3.2 eV. For light polarised across c, the ε₂ of the transitions between bands is already over 1 at 0.3 eV, the lowest energy that is looked at, so no onset is given. A clear window, in which it stays under 1 just above the plasmon, is looked for only where the plasmon lies under 5 eV.", "At 633 nm, depending on the polarisation, it reflects 22% across c and 30% along c, a contrast of 9 points by the unrounded values.", "Between 0.5 and 5 eV, a small sphere of it in water absorbs with its most prominent peak at 1.65 eV, where its cross-section for each volume is 20 μm² per μm³ and ε is −0.83 + 6.3i for the polarisation that absorbs most. By 5 eV that cross-section has risen further, to 44. The sphere's plasmon needs ε₁ near −3.5 and a small ε₂.", "From 0.50 eV to 0.73 eV the crystal is hyperbolic: ε₁ is negative for one polarisation and positive for another, and in both larger in size than ε₂. The loss matters least at 0.54 eV, where ε is −44 + 20i across c and 7.4 + 3.4i along c. Its lower end is set by the positive ε₁, and just beyond it ε is 3.2 + 4.3i along c. Its upper end is set by the negative ε₁, and just beyond it ε is −15 + 15i across c."]}, "run_times": {"this_property": ["r²SCAN single point with independent-particle optics (6 atoms, 576 k-points, 50 empty bands): 7.2 min on 4 vCPUs (AMD EPYC)."]}}